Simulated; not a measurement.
{"formula": "Ba3Ce2(CO3)5F2", "space_group": "C2/m", "property": "a calculation that gave no result", "of": {"calculation": "a slab", "settings": {"faces": 3, "most_electrons": 3000, "hybrid_electrons": 1650, "states": true, "thickness": 12, "hybrid": true}, "face": "(2 0 -1)", "cut": "1 of 2"}, "method": {"name": "a slab, for the crystal as relaxed in r²SCAN+U (U = 1 eV on Ce)", "program": "dft"}, "notes": ["The remaining notes are on the crystal's structure and ground state.", "In our tests on UO₂, CeO₂ and CeF₃, the gap in r²SCAN+U was about 1 to 3 eV too narrow (against the measured gaps in Chen and Kaltsoyannis, J. Phys. Chem. C 126, 11426, 2022; Lukens et al., Chemical Science, 2023; and Itoh et al., Journal of Luminescence, 2009).", "r²SCAN+U can choose the wrong magnetic order, or give one to a crystal that really has none."], "caution": "The crystal's structure or ground state is in some doubt; see the notes after the results.", "structure": {"cell": {"a": 21.415, "b": 5.088, "c": 13.222, "beta": 94.74}, "sites": [["Ba", "2a", 0, 0, 0], ["Ba", "2d", 0, 0.5, 0.5], ["Ba", "4i", 0.1858, 0, 0.5952], ["Ba", "4i", 0.3076, 0, 0.8992], ["Ce", "4i", 0.1004, 0, 0.3148], ["Ce", "4i", 0.395, 0, 0.2116], ["C", "4i", 0.0411, 0, 0.7006], ["C", "4i", 0.15, 0, 0.9601], ["C", "4i", 0.2543, 0, 0.2243], ["C", "4i", 0.3392, 0, 0.598], ["C", "4i", 0.4516, 0, 0.8535], ["O", "4i", 0.0992, 0, 0.7344], ["O", "4i", 0.1943, 0, 0.2196], ["O", "4i", 0.2055, 0, 0.0032], ["O", "4i", 0.3976, 0, 0.6319], ["O", "4i", 0.4904, 0, 0.1139], ["O", "8j", 0.0121, 0.2188, 0.6869], ["O", "8j", 0.0781, 0.2809, 0.1593], ["O", "8j", 0.1208, 0.2186, 0.9413], ["O", "8j", 0.1893, 0.2799, 0.4158], ["O", "8j", 0.2149, 0.2829, 0.7757], ["F", "4i", 0.0727, 0, 0.4846], ["F", "4i", 0.3754, 0, 0.3876]], "relaxed_in": "r²SCAN+U (U = 1 eV on Ce)", "starting_structure": "a calculated one from the Materials Project"}, "ground_state": {"method": "r²SCAN+U", "program": "dft", "energy_above_hull_meV_per_atom": 1, "magnetic_order": "ferromagnetic", "kind_of_order_is_decided_in_this_method": false}, "notes_on_the_results": {"notes": ["The slab of (2 0 -1) gave no values. A run needed more time or memory than it was given.", "The remaining notes are on the crystal's structure and ground state.", "The magnetic order is undecided, since the lowest states are too close to rank with confidence."]}, "run_times": {"this_calculation": ["The learned potential PET-OMat, first guess at the structure, which DFT may not use (54 atoms): 16 s on 4 vCPUs (Intel Xeon).", "The learned potential PET-OMat, screening and relaxations of candidate slabs, 5 runs: from 7 s (at most 96 atoms) to 20 min (at most 200 atoms, 10 faces) on 16 vCPUs (AMD EPYC), summing to 31 min.", "r²SCAN+U single point (108 atoms, 8 k-points, spin-polarised, cell with vacuum): 24 min on 32 vCPUs (Intel Xeon).", "r²SCAN+U single point, 4 runs (spin-polarised): from 73 s (54 atoms, 8 k-points, cell with vacuum) to 16 min (108 atoms, 8 k-points, cell with vacuum) on 16 vCPUs, summing to 25 min.", "r²SCAN+U relaxation in a fixed cell, 3 runs (spin-polarised): from 9.3 min (54 atoms, 16 k-points, 7 steps) to 2.4 h (108 atoms, 8 k-points, cell with vacuum, 12 steps) on 16 vCPUs, summing to 3.0 h.", "r²SCAN+U single point with band energies (108 atoms, 8 k-points, bands at 22 k-points, spin-polarised, cell with vacuum): 23 min on 32 vCPUs (Intel Xeon).", "r²SCAN+U single point with band energies (54 atoms, 10 k-points, bands at 1 k-point, spin-polarised): 52 s on 16 vCPUs (AMD EPYC).", "HSE06 single point with band energies (54 atoms, 10 k-points, bands at 3 k-points, spin-polarised): 47 min on 32 vCPUs (Intel Xeon).", "HSE06 single point (54 atoms, 6 k-points, spin-polarised, cell with vacuum): 4.3 h on 16 vCPUs (Intel Xeon).", "r²SCAN+U single point, with its SCF unconverged, 6 runs (spin-polarised, cell with vacuum): from 72 min to 4.4 h (both of those: 162 atoms, 8 k-points) on 32 vCPUs, summing to 18 h.", "r²SCAN+U single point, out of memory, 3 runs (spin-polarised, cell with vacuum): from 14 s (216 atoms, 4 k-points) to 19 s (162 atoms, 8 k-points) on 32 vCPUs (Intel Xeon), summing to 48 s.", "Together these used 752 vCPU-hours."]}}